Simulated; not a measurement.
{"formula": "Rb2RhAgH6", "space_group": "P-3m1", "property": "refractive index and optical absorption", "method": {"name": "r²SCAN by independent particles, moved to HSE06's gap, without excitons, local fields, phonons or spin–orbit coupling", "program": "dft", "known_error": "In our tests on 54 crystals with direct gaps over 1.2 eV, it missed the refractive index measured below the gap by 3% on average, while Abbe numbers were about a quarter too high, and absorption near the edge was often only half the measured."}, "notes": ["If this gap lies between the filled and the empty d levels of Rh, excitations within that shell can absorb light far below it.", "The onsets share the error of HSE06's gap. In our tests on 13 compounds of Ru, Rh or Os without moments, to which it gave under 2.3 eV, HSE06's gap was always wider than the measured one, by 0.35 eV on average.", "The remaining notes are on the crystal's structure and ground state.", "The gap in r²SCAN is typically 20 to 30% too narrow, by our tests."], "values": {"refractive_index_at_long_wavelengths": 1.9, "electronic_permittivity": 3.61, "refractive_index_at_589_nm": 1.98, "refractive_index_at_589_nm_by_polarisation": {"across c": 1.86, "along c": 2.21}, "birefringence_at_long_wavelengths": 0.263, "birefringence_at_589_nm": 0.348, "abbe_number": 14, "onset_of_direct_absorption_at_1_per_μm_eV": 3.72, "onset_above_band_gap_eV": 0.35, "onset_of_direct_absorption_at_10_per_μm_eV": 3.77, "direct_absorption_at_589_nm_per_μm": 0, "efficiency_of_an_ideal_solar_cell_0.5_μm_thick_by_direct_absorption_percent": 0.8}, "structure": {"cell": {"a": 5.972, "c": 5.306}, "sites": [["Rb", "2d", "1/3", "2/3", 0.2329], ["Rh", "1a", 0, 0, 0], ["Ag", "1b", 0, 0, 0.5], ["H", "6i", 0.133, 0.867, 0.8205]], "relaxed_in": "r²SCAN", "starting_structure": "a calculated one, made by putting other elements into a structure from the Materials Project or the Crystallography Open Database and relaxing it with the learned potential PET-OMat"}, "ground_state": {"method": "r²SCAN", "program": "dft", "energy_above_hull_meV_per_atom": 7, "magnetic_order": "none"}, "notes_on_the_results": {"notes": ["Every transition is moved up by 0.71 eV, which makes the least direct gap 3.37 eV, as in HSE06. That is also its band gap.", "The transition across r²SCAN's least direct gap, at L, is weak: its Kane energy 2|p|²/m is 0.02 eV, as a mean over polarisations (0.03 across c and 0.00 along c). The first transition at that point whose mean Kane energy is 1 eV or more lies 0.39 eV higher.", "Direct absorption that is under 1 per μm, but can still matter in a thick piece, begins at the least direct gap of 3.37 eV.", "The polarisations' onsets lie close together: their spread, from where one reaches 1 per μm to where all do, is 0.08 eV.", "Up to 10 eV, the mean ε₂, smoothed by 0.1 eV, has peaks of 3.9 at 4.3 eV and 5.8 at 7.0 eV."]}, "run_times": {"this_property": ["HSE06 single point with band energies (10 atoms, 80 k-points, bands at 4 k-points): 11 s on 16 vCPUs (AMD EPYC).", "r²SCAN single point with independent-particle optics (10 atoms, 150 k-points, 69 bands, k·p interpolation between the k-points): 17 s on 4 vCPUs (AMD EPYC).", "r²SCAN single point with independent-particle optics (10 atoms, 150 k-points, 1 k-point for the optics, 23 empty bands): 5 s on 4 vCPUs (AMD EPYC).", "Together these used 4.4 vCPU-minutes."]}}